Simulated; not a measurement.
{"formula": "MnNpBr5", "space_group": "C2/c", "property": "electric field gradients and quadrupole couplings", "method": {"name": "r²SCAN+U (U = 1.7 eV on Mn and 1 eV on Np)", "program": "dft", "known_error": "In our tests on 74 crystals, none a known magnet or with a U, 83 quadrupole couplings lay typically 10% from the measured ones, but small ones can be far off, and in four salts with nearly degenerate d orbitals Fe's Mössbauer splittings were mostly 1.6 to 3 times too large."}, "notes": ["The gradients are for atoms at rest. Vzz is the tensor's principal value of largest size. A coupling is the size of eQVzz/h, for the isotope's tabulated quadrupole moment Q (Stone, IAEA, INDC(NDS)-0833, 2021). A site's number counts its element's sites in the structure's order.", "Spin–orbit coupling is left out, which can move the gradients at and beside Np. In our tests it moved some heavy elements' by next to nothing, and Bi's in Bi₂Se₃ by over half.", "The gradients are those of the magnetic state, whose order, uneven filling of the orbitals or slight distortion can give a site a gradient or an asymmetry that the structure's symmetry forbids. Where it makes a site's atoms differ, the largest is given. An NQR line leaves out the hyperfine field of that order, which would split it.", "The remaining notes are on the crystal's structure and ground state.", "The ground state's moments on neptunium are the spins alone, without the orbital moments that spin–orbit coupling brings. The real moments on neptunium, and their order, may be quite different, or they may vanish.", "In our tests on five chlorides and bromides, the gap in r²SCAN with a U was up to 1.5 eV too narrow.", "With spin–orbit coupling a gap in r²SCAN+U is usually too narrow, so it needn't be nearer the real one than the gap without.", "r²SCAN+U can choose the wrong magnetic order, or give one to a crystal that really has none."], "caution": "Some of these results are doubtful; see the notes after them.", "values": {"sites": {"Mn": {"Vzz_1e21_V_per_m2": -1.39, "asymmetry": 0.52, "isotope": "55Mn", "quadrupole_coupling_size_MHz": 11.1, "highest_NQR_line_MHz": 3.19}, "Np": {"Vzz_1e21_V_per_m2": null}, "Br1": {"Vzz_1e21_V_per_m2": 14.6, "asymmetry": 0.24, "Vzz_axis": "at 15° to its shortest bond (to Np)", "isotope": "79Br", "quadrupole_coupling_size_MHz": 109, "highest_NQR_line_MHz": 55.1}, "Br2": {"Vzz_1e21_V_per_m2": 17.2, "asymmetry": 0.49, "Vzz_axis": "at 15° to its shortest bond (to Mn)", "isotope": "79Br", "quadrupole_coupling_size_MHz": 129, "highest_NQR_line_MHz": 66.8}, "Br3": {"Vzz_1e21_V_per_m2": 17.6, "asymmetry": 0.42, "Vzz_axis": "at 13° to its shortest bond (to Mn)", "isotope": "79Br", "quadrupole_coupling_size_MHz": 131, "highest_NQR_line_MHz": 67.4}}}, "structure": {"cell": {"a": 11.271, "b": 10.155, "c": 10.876, "beta": 119.18}, "sites": [["Mn", "4e", 0, 0.1465, 0.25], ["Np", "4c", 0.25, 0.25, 0], ["Br", "4e", 0, 0.6744, 0.25], ["Br", "8f", 0.1166, 0.3065, 0.1649], ["Br", "8f", 0.1662, 0.0249, 0.4683]], "relaxed_in": "r²SCAN+U (U = 1.7 eV on Mn and 1 eV on Np)", "starting_structure": "a calculated one from the Alexandria database"}, "ground_state": {"method": "r²SCAN+U", "program": "dft", "energy_above_hull_meV_per_atom": 96, "magnetic_order": "ferromagnetic"}, "notes_on_the_results": {"notes": ["In 10²¹ V/m², Vzz comes out as −7.15 (asymmetry 0.83) at Np. That isn't given as a value, since the f shell may be partly filled, and this calculation can't be relied on for which of its orbitals are filled.", "By Löwdin's projections, Br1's p orbital along the axis of Vzz holds 1.69 electrons, and the two across it 1.85 each on average; Br2's p orbital along the axis of Vzz holds 1.74 electrons, and the two across it 1.87 each on average; Br3's p orbital along the axis of Vzz holds 1.74 electrons, and the two across it 1.88 each on average. These counts move charge from anions to cations, so they compare only between sites with like neighbours, and to about 0.03 electron. In our tests an imbalance of under 0.2 electron followed the gradient poorly.", "Where the asymmetry is near 1, Vzz's sign and axis say little.", "The remaining notes are on the crystal's structure and ground state.", "The electrons with a U may settle in several states, and this is the lowest that a search found in this cell."]}, "run_times": {"this_property": ["r²SCAN+U single point with electric field gradients (14 atoms, 72 k-points, spin-polarised): 33 s on 16 vCPUs (Intel Xeon).", "r²SCAN+U single point (14 atoms, 72 k-points, spin-polarised): 47 s on 16 vCPUs (Intel Xeon).", "Together these used 21 vCPU-minutes."]}}